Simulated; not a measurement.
{"formula": "Ba3Sr6Ag", "space_group": "P2_1/m", "property": "relaxed structure and formation energy", "method": {"name": "r²SCAN", "program": "dft", "known_error": "On alloys and other crystals with few anions or none in our tests, it missed measured formation enthalpies by 0.05 eV per atom and volumes by 1.5% on average. Its competing phases and elements may have used any of our builds. Put on one zero, their energies agreed within 0.13 meV per atom in nine of ten, but about one magnetic run in fifty ended in another state."}, "notes": ["A learned potential took the relaxation's first steps, and DFT finished it. No distortion of lower symmetry was looked for, except any that an order of spins or orbitals brings, so the crystal may be unstable against one.", "The hull is built from a list of measured and predicted phases of these elements, in the same method. Most of those were relaxed by a learned potential and then loosely by DFT, which in a few left the potential's cell as it was.", "In our tests the cohesive energies of 22 transition metals missed by 0.4 eV per atom on average, and a compound carries its elements' errors in proportion.", "The states at the Fermi level are averaged over about 0.1 eV.", "A label such as Ba1 counts that element's sites, in the structure's order.", "The formation energy is relative to bcc Ba, fcc Sr (ferromagnetic in r²SCAN, unlike the real metal; the moments lower that metal by about 8 meV per Sr atom) and fcc Ag.", "Our list of phases has no other structure of this formula, so none was compared."], "caution": "Some of these results are doubtful; see the notes after them.", "values": {"formation_energy_eV_per_atom": 0.0, "energy_above_hull_meV_per_atom": 69, "cohesive_energy_eV_per_atom": 1.97, "band_gap_eV": 0.0, "states_at_fermi_level_per_eV_per_atom": 0.79, "unenhanced_sommerfeld_coefficient_mJ_per_K2_per_mol_of_atoms": 1.87, "density_g_per_cm3": 3.2, "volume_Å3_per_atom": 54.3, "magnetic_order": "antiferromagnetic", "kind_of_order_is_decided_in_this_method": true, "net_moment_μB_per_formula_unit": 0.0, "dimensions_of_bonding": 3, "is_polar": false, "nearest_neighbours_Å": {"Sr–Ag": 3.35, "Ba–Ag": 3.48, "Ba–Sr": 3.89}, "neighbours": {"Ba1": "1 Ag at 3.48 Å, 8 Sr at 3.89 to 4.26 Å and 2 Ba at 4.31 Å", "Ba2": "8 Sr at 4.01 to 4.91 Å and 4 Ba (2 at 4.31 and 2 at 4.51 Å) [cuboctahedron]", "Ba3": "7 Sr at 4.04 to 4.70 Å and 4 Ba (2 at 4.29 and 2 at 4.31 Å)", "Sr1": "2 Ag at 3.35 Å (80° apart), 9 Sr at 3.87 to 4.53 Å and 2 Ba at 4.68 Å", "Sr2": "2 Ag at 3.42 Å (78° apart), 5 Ba (2 at 4.16, 1 at 4.57 and 2 at 4.66 Å) and 8 Sr at 4.17 to 4.91 Å", "Sr3": "6 Ba at 4.26 to 4.91 Å and 5 Sr (2 at 4.31, 1 at 4.38 and 2 at 4.60 Å)", "Sr4": "1 Ag at 3.67 Å, 7 Sr at 4.10 to 4.38 Å and 3 Ba (1 at 4.17 and 2 at 4.28 Å)", "Sr5": "4 Ba (1 at 3.89, 1 at 4.01 and 2 at 4.14 Å) and 8 Sr at 4.31 to 4.70 Å [distorted anticuboctahedron]", "Sr6": "2 Ag at 3.44 Å (78° apart), 5 Sr (1 at 3.87, 2 at 4.24 and 2 at 4.31 Å) and 3 Ba (2 at 3.97 and 1 at 4.04 Å)", "Ag": "7 Sr at 3.35 to 3.67 Å and 1 Ba at 3.48 Å"}, "lowest_mixture_of_other_formulas": [{"formula": "BaSr17", "space_group": "C2/m", "share_of_atoms": 0.431, "formation_energy_eV_per_atom": -0.006, "structure_is_by_analogy": true}, {"formula": "Ba13Sr2", "space_group": "P-1", "share_of_atoms": 0.319, "formation_energy_eV_per_atom": -0.022, "structure_is_from": "Alexandria"}, {"formula": "Sr3Ag2", "space_group": "R-3", "share_of_atoms": 0.25, "formation_energy_eV_per_atom": -0.236, "structure_is_from": "the Materials Project"}], "energy_above_that_mixture_meV_per_atom": 69}, "structure": {"cell": {"a": 14.684, "b": 4.309, "c": 18.495, "beta": 111.86}, "sites": [["Ba", "2e", 0.0215, 0.25, 0.1731], ["Ba", "2e", 0.5644, 0.25, 0.9232], ["Ba", "2e", 0.6243, 0.25, 0.4956], ["Sr", "2e", 0.1385, 0.25, 0.5752], ["Sr", "2e", 0.2309, 0.25, 0.8512], ["Sr", "2e", 0.3338, 0.25, 0.2731], ["Sr", "2e", 0.6321, 0.25, 0.2727], ["Sr", "2e", 0.8498, 0.25, 0.9546], ["Sr", "2e", 0.9118, 0.25, 0.6338], ["Ag", "2e", 0.8919, 0.25, 0.2968]], "relaxed_in": "r²SCAN", "before_relaxation": {"source": "a calculated one from the Alexandria database", "space_group": "P2_1/m", "cell": {"a": 14.511, "b": 4.226, "c": 18.575, "beta": 111.12}, "sites": [["Ba", "2e", 0.0192, 0.25, 0.1692], ["Ba", "2e", 0.5604, 0.25, 0.9216], ["Ba", "2e", 0.6246, 0.25, 0.4895], ["Sr", "2e", 0.1392, 0.25, 0.5722], ["Sr", "2e", 0.2371, 0.25, 0.8584], ["Sr", "2e", 0.3318, 0.25, 0.2756], ["Sr", "2e", 0.6327, 0.25, 0.2715], ["Sr", "2e", 0.8448, 0.25, 0.9519], ["Sr", "2e", 0.9122, 0.25, 0.6379], ["Ag", "2e", 0.8868, 0.25, 0.2939]]}}, "notes_on_the_results": {"notes": ["DFT often gives a metal weak moments that the real one lacks, so this one's may not be real."]}, "run_times": {"relaxation_and_ground_state": ["The learned potential PET-MAD, first guess at the structure, which DFT may not use (20 atoms): 15 s on 4 vCPUs (AMD EPYC).", "r²SCAN single point, 22 runs: from 20 s (20 atoms, 40 k-points, light settings) to 8.2 min (40 atoms, 16 k-points, spin-polarised, light settings) on 16 vCPUs (Intel Xeon), summing to 70 min.", "r²SCAN relaxation, 13 runs (spin-polarised): from 3.4 min (20 atoms, 84 k-points, 2 steps) to 18 min (20 atoms, 40 k-points, 6 steps) on 16 vCPUs (Intel Xeon), summing to 1.7 h.", "r²SCAN single point (80 atoms, 18 k-points, spin-polarised, light settings): 14 min on 32 vCPUs (AMD EPYC).", "r²SCAN single point, 3 runs (spin-polarised): from 12 min (40 atoms, 18 k-points, light settings) to 82 min (20 atoms, 84 k-points) on 16 vCPUs (Intel Xeon), summing to 2.7 h.", "r²SCAN relaxation, 3 runs (20 atoms, spin-polarised): from 56 min (84 k-points, 2 steps) to 87 min (40 k-points, 7 steps) on 32 vCPUs (Intel Xeon), summing to 3.7 h.", "r²SCAN single point with band energies (40 atoms, 56 k-points, bands at 44 k-points, spin-polarised): 14 min on 16 vCPUs (Intel Xeon).", "Together these used 217 vCPU-hours."]}}